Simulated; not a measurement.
{"formula": "Hf2In3", "space_group": "Fdd2", "property": "optical response and colour of a metal", "method": {"name": "r²SCAN", "program": "dft", "known_error": "In our tests on 21 metals, its reflectance near 633 nm missed the measured one by 4 percentage points in the median, but by 19 to 28 in copper, TiN and AuAl₂, and in an earlier test by 38 in VN."}, "notes": ["The spectrum is that of independent particles, without local fields or spin–orbit coupling. The free electrons' damping isn't calculated, but taken as 0.1 eV. The transitions between bands are smeared by 0.1 eV, and their lifetimes, which would smooth peaks and dips, are left out.", "A reflectance is a flat surface's at normal incidence, and the colour is that of its mirror reflection in daylight. They and ε are means over polarisations. The film is free-standing and has that mean ε, and the sunlight is AM1.5G. The sphere is far smaller than the wavelength, and a value for a range is a mean over photon energy.", "The lowest plasmon is taken as the first energy at which ε₁ rises through zero with an ε₂ under 2, or under 5 if that zero is sharp. The strongest peak of energy loss can lie far higher. Over 8 eV ε₁ often grazes zero, so the plasmon can be many eV wide, and another zero could have counted. Its energy hasn't been tested against measurement."], "caution": "The crystal's structure or ground state is in some doubt; see the notes after the results.", "structure": {"cell": {"a": 10.284, "b": 14.589, "c": 5.798}, "sites": [["Hf", "16b", 0.0497, 0.1984, 0], ["In", "8a", 0, 0, 0.0885], ["In", "16b", 0.0604, 0.1075, 0.523]], "relaxed_in": "r²SCAN", "starting_structure": "a calculated one from the Alexandria database"}, "values": {"unscreened_plasma_energy_of_free_electrons_eV": 3.22, "least_unscreened_plasma_energy_over_polarisations_eV": 2.76, "polarisation_of_plasmon_and_onset": "along c", "lowest_plasmon_eV": 13.26, "interband_onset_eV": null, "reflectance_percent": {"450 nm": 52, "550 nm": 53, "633 nm": 56, "650 nm": 56}, "permittivity_at_633_nm": {"ε1": 1.8, "ε2": 24}, "interband_ε2": {"0.5 eV": 51, "0.75 eV": 34, "1 eV": 32, "1.25 eV": 25, "1.5 eV": 29, "2 eV": 23, "3 eV": 17, "5 eV": 12}, "colour_CIELAB": {"L*": 78, "a*": 2, "b*": 2, "C*": 3}, "sunlight_absorbed_by_an_opaque_piece_percent": 44, "daylight_through_a_10_nm_film_percent": 21, "width_of_hyperbolic_range_eV": 0.0, "absorption_of_a_small_sphere_in_water_um2_per_um3": {"400 to 700 nm": 12, "700 to 1350 nm": 4.4}, "mean_interband_ε2_from_800_to_2500_nm": 32}, "ground_state": {"method": "r²SCAN", "program": "dft", "energy_above_hull_meV_per_atom": 58, "magnetic_order": "none"}, "notes_on_the_results": {"notes": ["The free electrons' plasma energy is 3.22 eV (3.0 along a, 2.8 along b and 3.8 along c). The plasmon is given for light polarised along c, where the crystal conducts best. That polarisation's ε₁ first rises through zero at 0.80 eV, but with an ε₂ of 35 that is too damped to count as a plasmon. The lowest zero that is sharp, or has little loss, is the plasmon at 13.26 eV.", "For light polarised along c, the ε₂ of the transitions between bands is already over 1 at 0.3 eV, the lowest energy that is looked at, so no onset is given. A clear window, in which it stays under 1 just above the plasmon, is looked for only where the plasmon lies under 5 eV.", "At 633 nm, by axis, ε is 4.4 + 23i along a, 2.0 + 25i along b and −0.89 + 26i along c. Depending on the polarisation, it reflects 53% along a, 56% along b and 58% along c, a contrast of 6 points by the unrounded values.", "The absorption of a small sphere of it in water has no strong, clear peak between 0.5 and 5 eV, but rises to 44 μm² per μm³ by 5 eV. The sphere's plasmon needs ε₁ near −3.5 and a small ε₂.", "From 2.73 eV to 3.54 eV, ε₁ is negative for one polarisation and positive for another, and that is the widest of several such stretches. But to count as hyperbolic it has to be larger in size than ε₂ in both, and no such range is 0.05 eV wide. Within that stretch it comes nearest at 3.11 eV, where ε is 0.78 + 18i along a, 1.9 + 16i along b and −2.2 + 18i along c.", "The remaining notes are on the crystal's structure and ground state.", "Another structure of this formula, one from Alexandria in space group P4/m, lies 55 meV per atom below the crystal."]}, "run_times": {"this_property": ["r²SCAN single point with independent-particle optics (10 atoms, 324 k-points, 174 bands, k·p interpolation between the k-points): 4.7 min on 4 vCPUs (Intel Xeon)."]}}